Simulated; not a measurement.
{"material": "amorphous Zn₆₄Sn₂₉Ga₇ oxide", "family": "amorphous oxide semiconductors", "design": {"base": "Zn", "second": "Sn", "second_percent": 29, "third": "Ga", "third_percent": 7, "fourth": null, "fourth_percent": 0}, "nominal_atomic_percent": {"Ga": 3.01, "O": 56.99, "Sn": 12.47, "Zn": 27.53}, "method": "One cell of this glass, which learned potentials quenched from the melt and DFT then relaxed. One cell's values scatter about the glass's. Springs kept the hot anions from pairing. So fast a quench leaves more disorder than a real glass has, and the composition may really crystallise or unmix. VASP then calculated the cells in r²SCAN+rVV10 at one k-point, without spin. A cell counts as relaxed if no force is over 0.15 eV/Å. A learned potential proposes how the ions follow a strain or a field, and directions in which it slides are pinned. That can leave one cell's modulus a fifth too high. The moduli are Voigt's averages, an upper bound. Neighbours are counted within 1.32 times the cation's usual distance to its three nearest anions, and their means are over the cations. The mean bond length averages each kind of bond's median. The formation energy is from the elements' crystals and molecules, whose runs had their own cutoff and k-meshes, with no correction. The electrons' responses are plain r²SCAN's. ε∞ is from our DFT code, by perturbation theory on a 3×3×3 mesh, with the cells as VASP had relaxed them. The ions' part of κ is VASP's, with Born charges from a finite field at one k-point. The spectrum is VASP's, of independent electrons on a 3×3×3 mesh, with the empty bands raised by HSE06's shift. Tauc's line is fitted where α is 30,000 to 200,000 per cm, and no gap is given where it ends well below the cells' lowest transitions. The index is at 633 nm, from our DFT code's ε∞, with that spectrum's dispersion.", "check_against_measurements": {"summary": "Against measurements on dense films and bulk glasses of oxides and oxynitrides, this method's mean error, and its root-mean-square error in a change, were: density 1% low and 5% (45 cases); Young's modulus 18% low and 21% (29 cases); index 1% high and 3% (34 cases); dielectric constant κ 3% low and 37% (76 cases); Tauc gap 13% low and 23% (31 cases, and 1 with no value). Over amorphous materials of all sorts, they were 1% high and 2% for 50 bond lengths, and 1% high and 13% for 53 coordination numbers. No formation energy or thermal conductivity was compared. Those cases had ε∞ from VASP's finite field at one k-point, so the index and κ with our DFT code's ε∞ haven't been compared with measurements.", "properties": {"density": {"bar": "met", "least_change_taken_as_resolved": "12%"}, "Young's modulus": {"bar": "missed, with an error in a change of 21% (23% among films), against a bar of 11% and 64% for predicting no change", "least_change_taken_as_resolved": "26%"}, "refractive index": {"bar": "missed, with an error in a change of 4.1% among films, against a bar of 3.5% and 19% for predicting no change", "least_change_taken_as_resolved": "7%"}, "dielectric constant κ": {"bar": "missed, with an error in a change of 37% (45% among films), against a bar of 15% and 90% for predicting no change", "least_change_taken_as_resolved": "57%"}, "mean bond length": {"bar": "missed, with an error in a change of 2.7% among films, against a bar of 2% and 22% for predicting no change", "least_change_taken_as_resolved": "4%"}, "mean coordination number": {"bar": "missed, with an error in a change of 13% (15% among films), against a bar of 10% and 69% for predicting no change", "least_change_taken_as_resolved": "17%"}}}, "atoms_in_the_cell": {"Ga": 2, "O": 57, "Sn": 13, "Zn": 28}, "density_g_per_cm3": 6.014, "youngs_modulus_gpa": 115.677, "mean_coordination": 4.767, "mean_bond_length_angstrom": 2.019, "formation_energy_ev_per_atom": -1.665, "static_dielectric_constant": 14.002, "refractive_index": 2.126, "bulk_modulus_gpa": 118.501, "shear_modulus_gpa": 43.25, "electronic_dielectric_constant": 4.242, "hse06_gap_between_levels_at_gamma_ev": 2.122, "failures": [], "structure_from_the_learned_potential": {"cubic_cell_side_angstrom": 10.766, "positions_angstrom": {"Ga": [[1.938, 1.917, 2.24], [5.519, 4.166, 9.163]], "O": [[5.526, 2.19, 0.665], [9.728, 9.025, 1.352], [6.976, 2.73, 8.828], [2.047, 10.709, 6.039], [2.405, 4.776, 7.676], [4.177, 9.132, 10.679], [10.09, 9.674, 6.674], [9.018, 3.052, 10.665], [6.711, 2.699, 6.246], [4.904, 8.52, 4.928], [4.644, 0.084, 6.594], [5.906, 1.042, 4.371], [9.794, 7.31, 3.89], [10.573, 0.639, 9.245], [5.509, 10.325, 2.045], [10.674, 6.711, 6.887], [1.538, 9.464, 1.255], [6.79, 7.253, 2.836], [9.066, 4.469, 5.881], [3.862, 3.869, 10.365], [4.539, 2.775, 8.22], [2.058, 1.964, 8.858], [0.906, 2.268, 3.911], [10.349, 3.52, 8.208], [3.573, 2.714, 5.44], [6.931, 7.779, 10.388], [2.936, 7.663, 7.098], [2.781, 0.436, 3.278], [0.361, 1.868, 1.171], [2.945, 1.02, 0.797], [0.916, 4.316, 10.586], [7.847, 10.029, 4.148], [7.663, 10.74, 9.666], [5.044, 0.463, 9.329], [7.797, 7.833, 6.178], [5.398, 8.497, 8.301], [9.766, 8.815, 9.226], [1.159, 6.627, 2.001], [7.228, 10.59, 6.921], [4.528, 5.927, 1.842], [5.914, 3.395, 3.029], [4.238, 5.331, 4.914], [1.005, 4.731, 5.094], [6.298, 4.826, 0.02], [9.072, 6.18, 0.766], [7.978, 1.165, 1.677], [10.412, 10.003, 3.767], [3.676, 8.203, 2.555], [5.27, 5.554, 8.026], [9.66, 4.426, 2.711], [1.548, 8.197, 4.435], [2.852, 6.803, 10.067], [8.901, 2.08, 4.033], [9.048, 1.53, 6.896], [1.702, 9.391, 8.88], [8.071, 5.301, 8.394], [3.028, 3.446, 2.42]], "Sn": [[9.168, 8.815, 5.103], [8.426, 3.415, 7.508], [3.794, 1.83, 10.004], [8.999, 10.517, 8.204], [3.486, 9.963, 1.672], [4.778, 4.026, 1.455], [3.449, 8.336, 8.953], [0.173, 2.566, 9.95], [0.525, 8.409, 2.66], [10.212, 3.58, 4.442], [7.731, 1.084, 5.292], [6.138, 1.419, 2.45], [5.802, 1.274, 7.651]], "Zn": [[8.734, 6.328, 6.846], [6.09, 6.822, 1.045], [7.514, 1.715, 10.494], [8.263, 4.861, 10.377], [6.462, 6.865, 8.718], [4.656, 6.86, 3.736], [0.547, 4.903, 7.257], [0.754, 6.631, 5.047], [5.34, 3.572, 4.968], [3.804, 5.924, 6.759], [1.541, 0.295, 7.843], [5.848, 9.101, 6.5], [9.383, 2.612, 1.851], [0.986, 0.396, 4.541], [2.705, 4.068, 4.267], [2.997, 8.908, 5.542], [6.037, 9.58, 9.994], [8.508, 6.341, 2.683], [3.774, 0.8, 5.028], [8.98, 10.452, 2.399], [2.39, 5.038, 9.607], [8.84, 7.963, 10.725], [0.397, 8.277, 7.862], [0.37, 9.812, 10.494], [6.124, 9.045, 3.456], [2.923, 6.985, 1.225], [2.874, 2.982, 7.193], [0.05, 5.305, 1.213]]}}, "structure_relaxed_by_dft": {"cubic_cell_side_angstrom": 10.691, "positions_angstrom": {"Ga": [[1.914, 1.889, 2.22], [5.477, 4.13, 9.07]], "O": [[5.468, 2.159, 0.64], [9.673, 8.963, 1.322], [6.914, 2.678, 8.762], [2.018, 10.687, 6.014], [2.38, 4.754, 7.614], [4.195, 9.024, 10.636], [10.049, 9.612, 6.604], [8.949, 3.028, 10.582], [6.667, 2.684, 6.196], [4.87, 8.43, 4.916], [4.598, 0.02, 6.525], [5.85, 1.044, 4.347], [9.727, 7.244, 3.87], [10.487, 0.631, 9.172], [5.489, 10.25, 2.018], [10.584, 6.679, 6.828], [1.549, 9.363, 1.234], [6.746, 7.177, 2.85], [8.96, 4.451, 5.831], [3.828, 3.853, 10.274], [4.485, 2.739, 8.13], [2.015, 1.986, 8.808], [0.902, 2.271, 3.889], [10.27, 3.496, 8.149], [3.552, 2.691, 5.385], [6.897, 7.713, 10.316], [2.836, 7.629, 7.066], [2.771, 0.424, 3.253], [0.328, 1.815, 1.171], [2.896, 0.989, 0.767], [0.927, 4.268, 10.537], [7.776, 9.953, 4.127], [7.637, 10.626, 9.624], [4.975, 0.421, 9.247], [7.715, 7.812, 6.174], [5.361, 8.418, 8.244], [9.722, 8.72, 9.115], [1.171, 6.548, 2.063], [7.182, 10.52, 6.891], [4.486, 5.894, 1.831], [5.901, 3.396, 2.994], [4.205, 5.283, 4.88], [1.001, 4.703, 5.065], [6.251, 4.789, 0.017], [9.037, 6.136, 0.753], [7.906, 1.154, 1.66], [10.327, 9.95, 3.725], [3.672, 8.155, 2.571], [5.224, 5.516, 7.93], [9.564, 4.417, 2.699], [1.544, 8.186, 4.421], [2.766, 6.787, 10.006], [8.838, 2.072, 3.985], [9.021, 1.514, 6.822], [1.721, 9.384, 8.847], [7.985, 5.259, 8.338], [3.017, 3.412, 2.38]], "Sn": [[9.107, 8.743, 5.065], [8.357, 3.377, 7.455], [3.757, 1.818, 9.924], [8.945, 10.414, 8.138], [3.476, 9.888, 1.659], [4.756, 4.009, 1.421], [3.432, 8.298, 8.904], [0.17, 2.541, 9.888], [0.527, 8.352, 2.646], [10.131, 3.573, 4.419], [7.684, 1.071, 5.247], [6.082, 1.422, 2.431], [5.729, 1.235, 7.575]], "Zn": [[8.655, 6.285, 6.799], [6.033, 6.805, 1.048], [7.465, 1.682, 10.416], [8.206, 4.831, 10.315], [6.438, 6.795, 8.65], [4.64, 6.794, 3.722], [0.53, 4.883, 7.207], [0.777, 6.598, 5.011], [5.316, 3.566, 4.932], [3.748, 5.912, 6.694], [1.488, 0.336, 7.796], [5.863, 8.972, 6.454], [9.298, 2.596, 1.85], [0.949, 0.404, 4.523], [2.679, 4.038, 4.218], [2.996, 8.899, 5.524], [6.022, 9.506, 9.947], [8.447, 6.254, 2.668], [3.747, 0.797, 4.977], [8.924, 10.385, 2.36], [2.366, 5.019, 9.531], [8.802, 7.896, 10.619], [0.491, 8.225, 7.772], [0.364, 9.74, 10.425], [6.065, 8.981, 3.442], [2.897, 6.945, 1.234], [2.82, 2.964, 7.113], [0.07, 5.265, 1.216]]}}, "run_times": ["r²SCAN response to a field in our DFT code, 4 runs (100 to 102 atoms): 27 to 34 s each on one H100."]}